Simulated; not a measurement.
{"formula": "Y4ZrCu5", "space_group": "P4/mmm", "property": "electric field gradients and quadrupole couplings", "method": {"name": "r²SCAN", "program": "dft", "known_error": "In our tests on 74 crystals, none a known magnet or with a U, 83 quadrupole couplings lay typically 10% from the measured ones, but small ones can be far off, and in four salts with nearly degenerate d orbitals Fe's Mössbauer splittings were mostly 1.6 to 3 times too large."}, "notes": ["The gradients are for atoms at rest. Vzz is the tensor's principal value of largest size. A coupling is the size of eQVzz/h, for the isotope's tabulated quadrupole moment Q (Stone, IAEA, INDC(NDS)-0833, 2021). A site's number counts its element's sites in the structure's order.", "The gradients are those of the magnetic state, whose order, uneven filling of the orbitals or slight distortion can give a site a gradient or an asymmetry that the structure's symmetry forbids. Where it makes a site's atoms differ, the largest is given. An NQR line leaves out the hyperfine field of that order, which would split it."], "caution": "Some of these results are doubtful; see the notes after them.", "values": {"sites": {"Y1": {"Vzz_1e21_V_per_m2": -2.63, "asymmetry": 0.0}, "Y2": {"Vzz_1e21_V_per_m2": -0.93, "asymmetry": 0.0}, "Zr": {"Vzz_1e21_V_per_m2": 6.9, "asymmetry": 0.0, "isotope": "91Zr", "quadrupole_coupling_size_MHz": 29.4, "highest_NQR_line_MHz": 8.81}, "Cu1": {"Vzz_1e21_V_per_m2": 0.05, "asymmetry": 0.0, "Vzz_axis": "along c", "isotope": "63Cu", "quadrupole_coupling_size_MHz": 0.263, "highest_NQR_line_MHz": 0.132}, "Cu2": {"Vzz_1e21_V_per_m2": -0.69, "asymmetry": 0.0, "Vzz_axis": "along c (towards a neighbouring Cu)", "isotope": "63Cu", "quadrupole_coupling_size_MHz": 3.66, "highest_NQR_line_MHz": 1.83}, "Cu3": {"Vzz_1e21_V_per_m2": 0.09, "asymmetry": 0.0, "Vzz_axis": "along c", "isotope": "63Cu", "quadrupole_coupling_size_MHz": 0.491, "highest_NQR_line_MHz": 0.246}}}, "structure": {"cell": {"a": 3.417, "c": 17.169}, "sites": [["Y", "2g", 0, 0, 0.1941], ["Y", "2g", 0, 0, 0.398], ["Zr", "1a", 0, 0, 0], ["Cu", "1d", 0.5, 0.5, 0.5], ["Cu", "2h", 0.5, 0.5, 0.0828], ["Cu", "2h", 0.5, 0.5, 0.2964]], "relaxed_in": "r²SCAN", "starting_structure": "a calculated one from the Alexandria database"}, "ground_state": {"method": "r²SCAN", "program": "dft", "energy_above_hull_meV_per_atom": 39, "magnetic_order": "ferromagnetic", "kind_of_order_is_decided_in_this_method": false}, "notes_on_the_results": {"notes": ["At Cu1, a coarser mesh of k-points changes the gradient by 10%.", "By Löwdin's projections, Cu1's d orbitals hold 9.70 electrons, and dxy + dx²−y² − (dxz + dyz)/2 − dz² is 0.00, with z along the axis of Vzz; Cu2's d orbitals hold 9.67 electrons, and dxy + dx²−y² − (dxz + dyz)/2 − dz² is 0.00, with z along the axis of Vzz; Cu3's d orbitals hold 9.70 electrons, and dxy + dx²−y² − (dxz + dyz)/2 − dz² is 0.00, with z along the axis of Vzz. These counts move charge from anions to cations, so they compare only between sites with like neighbours, and to about 0.03 electron. A positive imbalance makes Vzz more positive, but uneven p orbitals, which aren't counted, often outweigh it.", "At Y1, Y2 and Zr, a coarser mesh of k-points may change the gradient by up to a quarter, or by 0.04 × 10²¹ V/m² where it is small.", "The remaining notes are on the crystal's structure and ground state.", "The magnetic order is undecided, since the lowest states are too close to rank with confidence. DFT often gives a metal weak moments that the real one lacks, so this one's may not be real."]}, "run_times": {"this_property": ["r²SCAN single point with electric field gradients, 2 runs (10 atoms, spin-polarised): 37 s (1,014 k-points) and 67 s (1,944 k-points) on 16 vCPUs (AMD EPYC).", "r²SCAN single point (10 atoms, 400 k-points, spin-polarised): 2.3 min on 4 vCPUs (AMD EPYC).", "Together these used 37 vCPU-minutes."]}}